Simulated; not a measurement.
{"formula": "CsBaSbSe4", "space_group": "P2_1/m", "property": "orbital make-up of the electronic states", "method": {"name": "r²SCAN+rVV10, with Löwdin's projections of the states", "program": "our DFT code", "known_error": "In our tests on 61 crystals, our DFT code and VASP agreed within 0.05 eV on a centre and 1 point on a share nine times in ten, but another choice of orbitals often changes a share by 10 to 60% of itself, and typically moves a centre by 0.1 eV, or by 0.3 for an early metal's d and 0.7 for a metal's p."}, "notes": ["Our DFT code projects the states on free atoms' orbitals, made orthogonal by Löwdin's method, and our own script averages over energy, so counts and shares are approximate.", "A shell's centre is the mean energy of the middle 80% of its filled states, over all its element's atoms, and its marks are the means around their 10% and 90% points. Its count includes its share of the bonds, so a formally empty shell has one too.", "Energies are from the valence-band top, and states are counted down to −17 eV. A shell may have gaps between its marks, so its centre is a mean and needn't be a level. Weight in a distant band can pull a mark far out, and the centre too.", "The shares of the highest filled and the lowest empty state are means over any states that are degenerate with them. Those within 0.3 eV can differ, since a flatter band nearby can outweigh that state.", "The rest of the states lies in shells that aren't named, such as most elements' outer s, or in no orbital, as between the atoms. Most metals' empty p shells aren't projected on, so their neighbours' counts and shares take in part of that weight.", "The empty d shell of Ba is projected on for the shares, and not for the counts.", "The empty d shell of Cs isn't projected on, so the other atoms' shares take in part of that weight.", "The d shell of Ba is wide enough to take in part of the neighbours' states, so its weight in the filled states can be too high.", "These states are calculated without spin–orbit coupling, which would split Ba 5p, Cs 5p, Sb 5p and Se 4p.", "The remaining notes are on the crystal's structure and ground state.", "The gap in r²SCAN+rVV10 is typically 20 to 30% too narrow, by our tests."], "values": {"filled_shells": {"Cs 5p": {"electrons_per_atom": 6.0, "centre_eV": -7.76, "lower_mark_eV": -8.0, "upper_mark_eV": -7.6}, "Ba 5p": {"electrons_per_atom": 6.0, "centre_eV": -12.24, "lower_mark_eV": -12.8, "upper_mark_eV": -11.6}, "Sb 5s": {"electrons_per_atom": 1.4, "centre_eV": -10.28, "lower_mark_eV": -13.8, "upper_mark_eV": -7.6}, "Sb 5p": {"electrons_per_atom": 2.7, "centre_eV": null, "lower_mark_eV": null, "upper_mark_eV": -3.3}, "Se 4p": {"electrons_per_atom": 4.8, "centre_eV": -1.51, "lower_mark_eV": -4.2, "upper_mark_eV": -0.5}}, "shares_within_0.3_eV_of_the_valence_band_top_percent": {"Se 4p": 93, "Ba 5d": 3, "the rest": 3}, "shares_within_0.3_eV_of_the_conduction_band_bottom_percent": {"Se 4p": 61, "Sb 5s": 26, "Ba 5d": 3, "Sb 5p": 1, "the rest": 10}, "shares_of_the_highest_filled_state_percent": {"Se 4p": 95, "Ba 5d": 2, "the rest": 3}, "shares_of_the_lowest_empty_state_percent": {"Se 4p": 58, "Sb 5s": 21, "Ba 5d": 1, "the rest": 20}}, "structure": {"cell": {"a": 7.375, "b": 7.349, "c": 9.814, "beta": 108.27}, "sites": [["Cs", "2e", 0.2216, 0.25, 0.4295], ["Ba", "2e", 0.2648, 0.25, 0.949], ["Sb", "2e", 0.6977, 0.25, 0.805], ["Se", "2e", 0.8847, 0.25, 0.065], ["Se", "2e", 0.9014, 0.25, 0.648], ["Se", "4f", 0.481, 0.5162, 0.7622]], "relaxed_in": "r²SCAN+rVV10", "starting_structure": "a calculated one from the Alexandria database"}, "ground_state": {"method": "r²SCAN+rVV10", "program": "our DFT code", "energy_above_hull_meV_per_atom": 5, "magnetic_order": "none"}, "notes_on_the_results": {"notes": ["Part of Sb 5p lies far down, among the s bands, which pull its lower mark down to −12.3 eV, and can pull its centre too, which comes out at −5.16 eV, so neither is given as a value.", "The highest energy at which Cs 5p holds most of the states is −7.45 eV, and the next band begins 3.40 eV above that. The highest energy at which Ba 5p holds most of the states is −12.15 eV, with no empty range between that and the next filled states."]}, "run_times": {"this_property": ["Our DFT code, r²SCAN+rVV10 single point with density of states, 2 runs (14 atoms, 48 k-points, 384-point k-mesh for the density of states): 73 to 96 s each on 16 vCPUs (Intel Xeon).", "Of these, the runs added for the analysis of the shells (methods run: r²SCAN+rVV10) used 19 vCPU-minutes.", "Of these, the runs added for the analysis of the band edges (methods run: r²SCAN+rVV10) used 26 vCPU-minutes.", "A calculation may also rest on runs that weren't added for it."]}}